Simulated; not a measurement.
{"what": "The least recoil energy that knocks HfCl off a surface, as in sputtering and in the ion step of plasma atomic layer etching", "surface": "a rearranged form of bare monoclinic HfO₂(001), then modified (O replaced by 2 Cl: 3 in the cell, or 2.8 per nm²)", "kick": "It's given to the group HfCl, led by its Hf, with ligands that it shared with its neighbours, along the outward normal. All its atoms get the same velocity, whereas a real collision usually hits one. Of a recoil of the Hf alone, only 83% would be the motion of the group as a whole, so its threshold could be quite different.", "series": "Other records change the material, its ending, the modifier, its coverage, the kicked atoms or the angle.", "method": "Born–Oppenheimer molecular dynamics in plane-wave PAW DFT, with r²SCAN in VASP, a cutoff of 400 eV and no dipole correction. It has Γ alone, Gaussian smearing of 0.08 eV, whose free energy it follows, and the PAW files Cl, Hf_pv and O.", "search": "The kicked atoms are given one common velocity, and the rest start still, at 0 K. Velocity Verlet moves them on VASP's forces, with no thermostat and a time step that keeps each move under about 0.1 Å. As bonds stretch, the electrons are solved again from spin-polarised starts, and a lower state is taken. A trial near the threshold then goes back to about where that state became the lower. The energy that it still gains is added to the outward motion of the kicked atoms and their ligands. A trial ends once the leading atom has turned back, or has come clear, with whatever it carries, by 2.5 Å more than the covalent radii's sum and at least 4 Å, or by 0.8 Å less once it's over the whole slab and pulled by under 0.2 eV/Å. One that does neither in 1.6 ps or 700 steps, or that nears the slab's next image, counts as not leaving. One that is clear counts as leaving if it has energy to spare. That is its kinetic energy along the normal, less the binding that remains and the numerical drift of the total energy, of which a hot molecule, or one with atoms that weren't kicked, is charged only its rise's share. The binding comes from the slab and the fragment calculated apart, each neutral and as it stands. Kicks are tried until one that takes it off and one that doesn't lie within 6%. That assumes that a stronger kick never does less, which can fail where the atom runs into others or can take them with it. Where that seemed likely, a weaker kick was tried too.", "limits": "This is one site and one direction, and counts only the first flight. What leaves is taken to be neutral, and the electrons stay in their lowest state that was found. Their total spin is free to change, which a real flight may be too quick for, and would then cost more. There are no vibrations, which would spread the threshold, and no spin–orbit coupling, which would lower it for a heavy open-shell atom. It isn't the ion energy at which sputtering begins, since an ion passes on only part of its energy, and that has to be turned outwards.", "check_against_measurements": "Three thresholds in r²SCAN were checked against electron-beam damage. A threshold's largest part is the energy to free an atom, which was checked by 24 elements' cohesive energies, without zero-point or spin–orbit terms. In r²SCAN those are a mean of 0.36 eV (6%) off, and the differences between elements 0.51 eV (25%), of which 94% have the right sign. The three thresholds meet the marks that were set beforehand, and those differences miss theirs, of 20%. Neither check has a surface of this sort, so it's unchecked.", "slab": "Hf₃₂Cl₆O₆₁, over 106 Å². The slab was cut from the bulk crystal, with 4 trilayers, of which the lowest is held. Its back is bare and relaxed. All that, and any count in its name, describes the surface as it was first made. A further search with nothing added, on learned potentials and then in DFT, found a rearranged form, which is the start here. Its energy against the first, in eV a cell, is -0.35 in r²SCAN+rVV10, -0.07 in RPBE and -0.15 in rev-vdW-DF2. Back bonds broken: 2 Hf–O. New ones: 2 Hf–O. A real surface needn't have this form. The modified layer is the lowest, in r²SCAN+rVV10 in our DFT code, of those that learned potentials proposed after 6,129 trial structures. A plasma leaves a layer that is less ordered, and often thicker. Its lattice is r²SCAN+rVV10's, from our DFT code. Its free atoms were relaxed in r²SCAN in VASP, to a largest force of 0.04 eV/Å.", "threshold_in_r²SCAN": {"eV": 16.9, "between_eV": [16.93, 17.78], "found": "where the spare energy vanishes, by interpolation", "the_Hf_leaves_just_above_it_as": "HfCl₂O"}, "the_kicked_atoms": {"about": "In r²SCAN, before the kick. Bonds are judged by distance, up to 1.25 times the covalent radii's sum, but none is counted between a compound's cations, and only one for an H on a non-metal. Bader's charges scatter by about 0.1 e between like atoms.", "kicked_mass_Da": 213.9, "depth_of_the_Hf_under_the_highest_atom_Å": 3.39, "bonds_to_the_rest_Å": {"Hf–O": [1.96, 2.01, 2.02, 2.17], "Hf–Cl": [2.61], "Cl–Hf": [2.59]}, "bonds_within_the_group_Å": {"Hf–Cl": [2.57]}, "in_the_way": "Going straight, a kicked Hf would pass 1.99 Å from Cl 94. They're 2.61 Å apart at rest, and their covalent radii sum to 2.77. That atom is carried off too.", "Bader_charges_e": {"the_kicked_Hf": 2.56, "the_whole_group": 1.88, "mean_of_the_atoms_that_hold_it": {"Cl": -0.67, "Hf": 2.56, "O": -1.27}}, "the_slab's_gap_on_these_k_points_eV": 4.29}, "frozen_removal_energy": {"about": "The energy to take the kicked atoms far away with every atom frozen, theirs and the slab's, as single points on the r²SCAN structure. The slab and the free atoms are each neutral, and each the lowest that a few starting spins led to. The other methods start from r²SCAN's electronic states, and only rVV10 has long-range dispersion. Nothing relaxes, so it's more than a desorption energy.", "eV": {"r²SCAN": 20.96, "r²SCAN+rVV10": 21.45, "PBEsol": 20.68, "RPBE": 18.31, "HSE06": 20.94}, "the_methods": "agree that it costs energy", "spread_eV": 3.14, "spread_%_of_r²SCAN's": 15.0, "moments_in_r²SCAN_μB": {"free HfCl": 1, "the slab that is left": 3.0}}, "trials_in_r²SCAN": [{"kick_eV": 16.13, "outcome": "the Hf turned back", "after_fs": 655, "steps_calculated": 221, "highest_rise_of_the_group's_centre_Å": 3.98, "drift_of_the_total_energy_%_of_the_kick": 6.9}, {"kick_eV": 16.93, "outcome": "HfCl₂O comes clear, but would fall back", "after_fs": 443, "steps_calculated": 151, "highest_rise_of_the_group's_centre_Å": 5.63, "binding_that_remains_eV": 0.15, "spare_eV": -0.05, "drift_of_the_total_energy_%_of_the_kick": 5.6}, {"kick_eV": 17.78, "outcome": "HfCl₂O leaves", "after_fs": 314, "steps_calculated": 109, "highest_rise_of_the_group's_centre_Å": 6.1, "binding_that_remains_eV": 0.04, "spare_eV": 2.29, "drift_of_the_total_energy_%_of_the_kick": 3.6}, {"kick_eV": 29.64, "outcome": "HfCl₂O leaves", "after_fs": 183, "steps_calculated": 92, "highest_rise_of_the_group's_centre_Å": 6.93, "kinetic_energy_along_the_normal_eV": 14.55, "binding_that_remains_eV": 0.15, "spare_eV": 14.03, "drift_of_the_total_energy_%_of_the_kick": 1.5}], "the_slowest_flight_that_left": {"about": "In r²SCAN, after the kick of 17.78 eV. The rise, the kinetic energy and the pull are along the normal, for the centre of mass of the kicked atoms with any ligands that hung on them, less any that have broken away. Their moment is that within the PAW spheres, which hold only part of it.", "columns": ["fs", "rise_Å", "kinetic_energy_eV", "the_cell's_potential_energy_eV", "pull_back_eV_per_Å", "moment_μB"], "rows": [[14.46, 0.56, 15.28, 2.31, 7.22, 0.0], [27.07, 1.0, 11.9, 4.79, 7.53, 0.0], [44.39, 1.53, 8.51, 6.73, 5.33, 0.0], [65.39, 2.06, 6.23, 8.85, 3.55, 0.0], [86.39, 2.52, 4.61, 10.36, 3.21, 0.0], [112.9, 3.02, 3.4, 10.61, 2.08, 0.0], [141.91, 3.5, 2.8, 10.88, 0.34, 0.0], [174.72, 4.02, 2.76, 11.55, -0.17, 0.0], [204.72, 4.5, 2.97, 11.48, 0.04, 0.0], [237.72, 5.04, 2.85, 11.51, -0.77, 0.0], [267.72, 5.51, 2.41, 11.45, 1.65, 0.0], [305.36, 6.01, 1.49, 11.04, 0.28, 0.0]], "hardest_pull_eV_per_Å": 7.83, "at_a_rise_of_Å": 0.83, "as_HfCl₂O_comes_clear": {"angle_from_the_normal_deg": 20, "kinetic_energy_of_its_sideways_motion_eV": 0.34, "kinetic_energy_of_its_rotation_and_vibration_eV": 1.38, "kinetic_energy_of_the_slab_eV": 3.08, "largest_move_of_an_atom_of_the_slab_Å": 1.47}}, "tests_of_the_method": {"The frozen removal energy in r²SCAN on a shifted 2×2 mesh": {"eV": 21.01, "difference_eV": 0.05, "difference_%": 0.3}, "The frozen removal energy in r²SCAN with harder or semicore PAW files at 600 eV": {"eV": 20.76, "difference_eV": -0.2, "difference_%": -0.9}}, "structure": {"about": "In Å, with atoms counted from 0.", "cell": [[10.179, 0.0, 0.0], [0.0, 10.368, 0.0], [0.0, 0.0, 26.4]], "symbols": ["O", "O", "O", "O", "O", "O", "O", "O", "Hf", "Hf", "Hf", "Hf", "Hf", "Hf", "Hf", "Hf", "O", "O", "O", "O", "O", "O", "O", "O", "O", "O", "O", "O", "O", "O", "O", "O", "Hf", "Hf", "Hf", "Hf", "Hf", "Hf", "Hf", "Hf", "O", "O", "O", "O", "O", "O", "O", "O", "O", "O", "O", "O", "O", "O", "O", "O", "Hf", "Hf", "Hf", "Hf", "Hf", "Hf", "Hf", "Hf", "O", "O", "O", "O", "O", "O", "O", "O", "O", "O", "O", "O", "O", "O", "O", "O", "Hf", "Hf", "Hf", "Hf", "Hf", "Hf", "Hf", "Hf", "O", "O", "O", "O", "O", "Cl", "Cl", "Cl", "Cl", "Cl", "Cl"], "positions": [[4.043, 3.686, 2.0], [4.043, 8.87, 2.0], [9.132, 3.686, 2.0], [9.132, 8.87, 2.0], [1.29, 1.035, 2.263], [1.29, 6.219, 2.263], [6.38, 1.035, 2.263], [6.38, 6.219, 2.263], [2.806, 4.949, 2.895], [2.806, 10.134, 2.895], [7.896, 4.949, 2.895], [7.896, 10.134, 2.895], [0.106, 2.399, 3.099], [0.106, 7.583, 3.099], [5.196, 2.399, 3.099], [5.196, 7.583, 3.099], [1.55, 3.67, 3.667], [1.55, 8.854, 3.667], [6.64, 3.67, 3.667], [6.64, 8.854, 3.667], [3.633, 1.3, 3.998], [3.633, 6.484, 3.998], [8.723, 1.3, 3.998], [8.723, 6.484, 3.998], [3.928, 3.982, 4.572], [3.922, 9.155, 4.584], [9.012, 3.985, 4.589], [9.01, 9.163, 4.555], [0.854, 1.621, 5.01], [0.855, 6.802, 5.011], [5.96, 1.598, 4.994], [5.95, 6.794, 5.003], [2.476, 2.805, 5.44], [2.476, 7.99, 5.46], [7.575, 2.803, 5.459], [7.567, 7.995, 5.45], [4.762, 0.218, 5.825], [4.756, 5.408, 5.82], [9.831, 0.209, 5.81], [9.846, 5.414, 5.845], [1.274, 4.217, 6.246], [1.26, 9.383, 6.252], [6.351, 4.205, 6.244], [6.313, 9.32, 6.309], [3.171, 1.286, 6.707], [3.183, 6.472, 6.748], [8.27, 1.264, 6.709], [8.249, 6.477, 6.758], [3.612, 3.827, 7.126], [3.574, 8.995, 7.167], [8.707, 3.781, 7.166], [8.711, 9.011, 7.085], [0.405, 0.916, 7.713], [0.419, 6.129, 7.714], [5.51, 0.971, 7.65], [5.532, 6.161, 7.72], [2.069, 4.971, 8.042], [2.042, 10.128, 8.057], [7.186, 4.916, 8.068], [7.205, 10.157, 8.075], [4.32, 2.374, 8.409], [4.347, 7.587, 8.493], [9.402, 2.318, 8.536], [9.263, 7.565, 8.506], [0.927, 3.495, 8.835], [0.792, 8.717, 8.874], [5.992, 3.475, 8.819], [5.713, 9.017, 8.994], [2.794, 1.293, 9.311], [2.83, 6.453, 9.436], [7.739, 1.37, 9.279], [7.913, 6.271, 9.421], [3.28, 3.964, 9.725], [3.089, 9.14, 9.794], [8.357, 3.835, 9.749], [8.1, 8.949, 9.578], [5.064, 1.675, 10.42], [5.206, 6.945, 10.368], [0.03, 1.709, 10.503], [-0.036, 6.787, 10.356], [1.665, 2.954, 10.704], [1.583, 7.867, 10.554], [6.786, 2.714, 10.614], [6.509, 8.425, 10.79], [3.761, 0.291, 10.977], [4.189, 5.298, 10.984], [10.392, 0.526, 12.14], [8.999, 5.275, 11.015], [0.53, 4.391, 11.366], [0.814, 9.121, 11.832], [2.172, 1.183, 11.871], [5.831, 4.377, 11.218], [5.155, 9.494, 11.708], [2.979, 6.986, 12.508], [8.142, 3.477, 12.698], [10.4, 1.116, 14.407], [3.214, 3.774, 12.719], [7.837, 0.238, 12.146], [7.77, 6.962, 12.518]], "held_atoms": [0, 1, 2, 3, 4, 5, 6, 7, 8, 9, 10, 11, 12, 13, 14, 15, 16, 17, 18, 19, 20, 21, 22, 23], "kicked_atoms": [87, 98], "direction_of_the_kick": [0, 0, 1], "moves_of_over_0.2_Å_by_the_end_of_the_trial_at_17.78_eV": {"Hf 32": [-0.16, 0.16, 0.01], "Hf 33": [-0.15, 0.14, 0.09], "Hf 34": [-0.16, 0.14, 0.09], "Hf 35": [-0.15, 0.12, 0.08], "Hf 36": [-0.13, 0.16, -0.01], "Hf 37": [-0.1, 0.19, 0.01], "Hf 38": [-0.16, 0.16, 0.05], "O 41": [-0.2, 0.04, 0.13], "O 44": [-0.02, 0.28, -0.02], "O 45": [-0.02, 0.2, 0.04], "O 46": [-0.19, 0.07, -0.04], "O 48": [-0.15, 0.25, 0.16], "O 49": [-0.18, 0.16, 0.12], "O 52": [-0.29, 0.07, 0.2], "O 55": [0.02, 0.23, -0.12], "Hf 56": [-0.22, -0.01, 0.21], "Hf 57": [-0.3, -0.03, 0.15], "Hf 58": [-0.03, 0.21, 0.02], "Hf 62": [-0.15, 0.28, 0.24], "O 64": [-0.06, -0.03, 0.32], "O 65": [-0.15, 0.16, 0.3], "O 66": [-0.32, 0.29, 0.05], "O 71": [-0.23, 0.4, -0.13], "O 72": [0.02, -0.29, 0.22], "O 73": [0.04, -0.2, 0.12], "O 74": [-0.29, 0.21, -0.01], "O 75": [0.01, 0.22, -0.06], "O 76": [0.05, -0.17, -0.18], "O 77": [-0.03, -0.24, -0.05], "O 78": [0.06, -0.08, 0.73], "O 79": [0.07, 0.02, -0.24], "Hf 80": [0.19, -0.62, 0.09], "Hf 81": [-0.01, -0.14, 0.15], "Hf 82": [-0.24, 0.21, -0.19], "Hf 83": [0.29, -0.26, -0.31], "Hf 84": [0.47, -0.4, -0.01], "Hf 85": [-0.17, -0.02, 0.11], "Hf 86": [0.22, -0.34, 0.54], "Hf 87": [1.14, -0.26, 5.99], "O 88": [0.51, -0.51, 4.91], "O 89": [0.33, -0.27, 0.49], "O 90": [0.46, -0.31, 0.06], "O 91": [-0.35, -0.29, 0.41], "O 92": [0.49, -0.26, 0.07], "Cl 93": [0.32, 0.03, 0.2], "Cl 94": [0.1, 2.86, 3.29], "Cl 95": [0.56, -0.52, 0.56], "Cl 96": [-1.36, 0.47, -0.32], "Cl 97": [0.53, -0.69, 0.55], "Cl 98": [3.5, -1.64, 6.66]}}, "run_times": ["r²SCAN relaxation in VASP (99 atoms): 942 s on 16 vCPUs (AMD EPYC).", "single point in VASP (r²SCAN), 9 runs (95 to 99 atoms): 172 to 1,476 s each on 16 vCPUs (AMD EPYC, Intel Xeon).", "single points of a free atom or molecule in VASP, in several spin states (r²SCAN), 5 runs (2 to 4 atoms): 120 to 439 s each on 16 vCPUs (AMD EPYC, Intel Xeon).", "a leg of a r²SCAN trajectory in VASP, 15 runs (99 atoms): 1,335 to 6,510 s each on 16 vCPUs (AMD EPYC, Intel Xeon).", "single points in VASP (r²SCAN, r²SCAN+rVV10, PBEsol, RPBE), 2 runs (97 to 99 atoms): 265 to 1,899 s each on 16 vCPUs (AMD EPYC, Intel Xeon).", "single points of a free atom or molecule in VASP, in several spin states (r²SCAN, r²SCAN+rVV10, PBEsol, RPBE) (2 atoms): 149 s on 16 vCPUs (AMD EPYC).", "r²SCAN single point in VASP, with Bader's charges by critic2 (99 atoms): 238 s on 16 vCPUs (AMD EPYC).", "single points in VASP (r²SCAN, HSE06), 2 runs (97 to 99 atoms): 1,044 to 4,348 s each on 16 vCPUs (AMD EPYC).", "single points of a free atom or molecule in VASP, in several spin states (r²SCAN, HSE06) (2 atoms): 161 s on 16 vCPUs (Intel Xeon)."]}